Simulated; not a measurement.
{"formula": "Nd2NiMnO6", "space_group": "P2_1/c", "property": "Bader charges", "method": {"name": "r²SCAN+U (U = 2.4 eV on Ni and 1.7 eV on Mn), with Bader's analysis of the density", "program": "our DFT code", "known_error": "In our tests on ten compounds of lanthanides with 4f in the core, our DFT code's charge on the lanthanide was 0.03 to 0.08 e higher than VASP's, and no other element's differed by more."}, "notes": ["A Bader charge is not an oxidation state: in a salt it's usually smaller, and in an alloy it also counts how the atoms share the space.", "Our own script averages the atoms' charges, and gives any maximum of the density on a bond between two like atoms of a non-metal or metalloid to those atoms.", "The remaining notes are on the crystal's structure and ground state.", "Nd is calculated as trivalent, with its 4f electrons held in the core, so their moment and levels are left out. Its PAW file is pslibrary's, regenerated with an added f projector that was set by agreement with VASP.", "In our tests on oxides, the gap in r²SCAN with a U missed measured ones by 0.5 eV on average, and was about as often too wide as too narrow.", "r²SCAN+U can choose the wrong magnetic order, or give one to a crystal that really has none."], "values": {"mean_charges_e": {"Nd": 2.22, "Ni": 1.34, "Mn": 1.97, "O": -1.29}, "mean_basin_volumes_Å3": {"Nd": 15.5, "Ni": 8.1, "Mn": 6.5, "O": 11.4}}, "structure": {"cell": {"a": 5.414, "b": 5.501, "c": 9.401, "beta": 125.2}, "sites": [["Nd", "4e", 0.2392, 0.0467, 0.7495], ["Ni", "2a", 0, 0, 0], ["Mn", "2d", 0.5, 0, 0.5], ["O", "4e", 0.1792, 0.2037, 0.4586], ["O", "4e", 0.2549, 0.7202, 0.457], ["O", "4e", 0.3373, 0.0168, 0.2586]], "relaxed_in": "r²SCAN+U (U = 2.4 eV on Ni and 1.7 eV on Mn)", "starting_structure": "a calculated one from the Materials Project"}, "ground_state": {"method": "r²SCAN+U", "program": "our DFT code", "energy_above_hull_meV_per_atom": 0, "magnetic_order_without_4f_moments": "ferromagnetic"}, "run_times": {"this_property": ["Our DFT code, r²SCAN+U single point with Bader charges (20 atoms, 192 k-points, spin-polarised): 71 s on 16 vCPUs (AMD EPYC)."]}}